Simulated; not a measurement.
{"formula": "SrRhGa", "space_group": "Pnma", "property": "relaxed structure and formation energy", "method": {"name": "r²SCAN", "program": "dft", "known_error": "On alloys and other crystals with few anions or none in our tests, it missed measured formation enthalpies by 0.05 eV per atom and volumes by 1.5% on average. Its competing phases and elements may have used any of our builds. Put on one zero, their energies agreed within 0.13 meV per atom in nine of ten, but about one magnetic run in fifty ended in another state."}, "notes": ["A learned potential took the relaxation's first steps, and DFT finished it. No distortion of lower symmetry was looked for, except any that an order of spins or orbitals brings, so the crystal may be unstable against one.", "The hull is built from a list of measured and predicted phases of these elements, in the same method. Most of those were relaxed by a learned potential and then loosely by DFT, which in a few left the potential's cell as it was.", "In our tests the cohesive energies of 22 transition metals missed by 0.4 eV per atom on average, and a compound carries its elements' errors in proportion.", "The states at the Fermi level are averaged over about 0.1 eV.", "The formation energy is relative to fcc Sr (ferromagnetic in r²SCAN, unlike the real metal; the moments lower that metal by about 8 meV per Sr atom), fcc Rh and α-Ga."], "structure": {"cell": {"a": 7.64, "b": 4.559, "c": 7.304}, "sites": [["Sr", "4c", 0.0175, 0.25, 0.1852], ["Rh", "4c", 0.3446, 0.25, 0.922], ["Ga", "4c", 0.179, 0.25, 0.5996]], "relaxed_in": "r²SCAN", "before_relaxation": {"source": "a calculated one from the Alexandria database", "space_group": "Pnma", "cell": {"a": 7.669, "b": 4.613, "c": 7.355}, "sites": [["Sr", "4c", 0.0164, 0.25, 0.186], ["Rh", "4c", 0.3414, 0.25, 0.9209], ["Ga", "4c", 0.1792, 0.25, 0.5994]]}}, "values": {"formation_energy_eV_per_atom": -0.598, "energy_above_hull_meV_per_atom": 101, "cohesive_energy_eV_per_atom": 3.96, "band_gap_eV": 0.0, "states_at_fermi_level_per_eV_per_atom": 0.42, "unenhanced_sommerfeld_coefficient_mJ_per_K2_per_mol_of_atoms": 0.99, "density_g_per_cm3": 6.79, "volume_Å3_per_atom": 21.2, "magnetic_order": "none", "dimensions_of_bonding": 3, "is_polar": false, "nearest_neighbours_Å": {"Rh–Ga": 2.56, "Sr–Rh": 3.05}, "neighbours": {"Sr": "6 Rh (4 at 3.05 to 3.16 and 2 at 3.67 Å), 6 Ga at 3.15 to 3.32 Å and 2 Sr at 3.55 Å", "Rh": "4 Ga (1 at 2.56, 2 at 2.63 and 1 at 2.67 Å), 6 Sr (4 at 3.05 to 3.16 and 2 at 3.67 Å) and 2 Rh at 3.48 Å", "Ga": "4 Rh (1 at 2.56, 2 at 2.63 and 1 at 2.67 Å) and 6 Sr at 3.15 to 3.32 Å"}, "shortest_distances_of_other_pairs_Å": {"Ga–Ga": 3.85}, "lowest_mixture_of_other_formulas": [{"formula": "SrRh2Ga2", "space_group": "Fddd", "share_of_atoms": 0.556, "formation_energy_eV_per_atom": -0.768, "structure_is_from": "the Materials Project"}, {"formula": "Sr2RhGa", "space_group": "R3m", "share_of_atoms": 0.444, "formation_energy_eV_per_atom": -0.522, "structure_is_from": "Alexandria"}], "energy_above_that_mixture_meV_per_atom": 62}, "notes_on_the_results": {"notes": ["The crystal lies 101 meV per atom above another structure of this formula, one from OQMD in space group P4/nmm. That structure has a formation energy of −0.699 eV per atom and 23.9 Å³ per atom, and is listed with 6 atoms in its primitive cell. On its own mesh of k-points, that structure's gap is zero in r²SCAN.", "No lower state came from starting with parallel or opposed spins."]}, "run_times": {"relaxation_and_ground_state": ["The learned potential PET-MAD, first guess at the structure, which DFT may not use (12 atoms): 13 s on 4 vCPUs (AMD EPYC).", "r²SCAN single point, 7 runs (12 atoms): from 16 s (128 k-points, light settings) to 57 s (128 k-points, spin-polarised, light settings) on 4 vCPUs (Intel Xeon), summing to 4.6 min.", "r²SCAN single point, 4 runs: from 12 s (12 atoms, 128 k-points, spin-polarised, light settings) to 36 s (24 atoms, 64 k-points, spin-polarised, light settings) on 16 vCPUs (Intel Xeon), summing to 95 s.", "r²SCAN relaxation (12 atoms, 160 k-points, 5 steps): 21 s on 16 vCPUs (Intel Xeon).", "r²SCAN single point with band energies (12 atoms, 200 k-points, bands at 176 k-points): 14 s on 16 vCPUs (Intel Xeon).", "Together these used 54 vCPU-minutes."]}}